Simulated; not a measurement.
{"formula": "BaSr", "space_group": "Fd-3m", "property": "relaxed structure and formation energy", "method": {"name": "r²SCAN", "program": "dft", "known_error": "On alloys and other crystals with few anions or none in our tests, it missed measured formation enthalpies by 0.05 eV per atom and volumes by 1.5% on average. Its competing phases and elements may have used any of our builds. Put on one zero, their energies agreed within 0.13 meV per atom in nine of ten, but about one magnetic run in fifty ended in another state."}, "notes": ["A learned potential took the relaxation's first steps, and DFT finished it. No distortion of lower symmetry was looked for, except any that an order of spins or orbitals brings, so the crystal may be unstable against one.", "The hull is built from a list of measured and predicted phases of these elements, in the same method. Most of those were relaxed by a learned potential and then loosely by DFT, which in a few left the potential's cell as it was.", "The states at the Fermi level are averaged over about 0.1 eV.", "The formation energy is relative to bcc Ba and fcc Sr (ferromagnetic in r²SCAN, unlike the real metal; the moments lower that metal by about 8 meV per Sr atom)."], "caution": "Some of these results are doubtful; see the notes after them.", "values": {"formation_energy_eV_per_atom": -0.004, "energy_above_hull_meV_per_atom": 12, "cohesive_energy_eV_per_atom": 1.92, "band_gap_eV": 0.0, "states_at_fermi_level_per_eV_per_atom": 0.81, "unenhanced_sommerfeld_coefficient_mJ_per_K2_per_mol_of_atoms": 1.91, "density_g_per_cm3": 3.11, "volume_Å3_per_atom": 60.12, "magnetic_order": "antiferromagnetic", "kind_of_order_is_decided_in_this_method": true, "net_moment_μB_per_formula_unit": 0.0, "dimensions_of_bonding": 3, "is_polar": false, "nearest_neighbours_Å": {"Ba–Ba": 4.27, "Sr–Sr": 4.27}, "neighbours": {"Ba": "4 Ba at 4.27 Å and 10 Sr (4 at 4.27 and 6 at 4.94 Å)", "Sr": "4 Sr at 4.27 Å and 10 Ba (4 at 4.27 and 6 at 4.94 Å)"}, "lowest_mixture_of_other_formulas": [{"formula": "Ba13Sr2", "space_group": "P-1", "share_of_atoms": 0.548, "formation_energy_eV_per_atom": -0.022, "structure_is_from": "Alexandria"}, {"formula": "BaSr17", "space_group": "C2/m", "share_of_atoms": 0.452, "formation_energy_eV_per_atom": -0.006, "structure_is_by_analogy": true}], "energy_above_that_mixture_meV_per_atom": 11}, "structure": {"origin_choice": 2, "cell": {"a": 9.871}, "sites": [["Ba", "8a", 0.125, 0.125, 0.125], ["Sr", "8b", 0.375, 0.375, 0.375]], "relaxed_in": "r²SCAN", "before_relaxation": {"source": "a calculated one from the Alexandria database", "space_group": "Fd-3m", "origin_choice": 2, "cell": {"a": 9.772}, "sites": [["Ba", "8a", 0.125, 0.125, 0.125], ["Sr", "8b", 0.375, 0.375, 0.375]]}}, "notes_on_the_results": {"notes": ["The crystal lies 12 meV per atom above another structure of this formula, one built by analogy in space group C2/m. That structure has a formation energy of −0.016 eV per atom and 60.8 Å³ per atom, and is listed with 6 atoms in its primitive cell. On its own mesh of k-points, that structure's gap is zero in r²SCAN.", "Only some starts reach its moments, and DFT often gives such a metal moments that the real one lacks, so this one's may not be real.", "In its magnetic order, a distortion shifts atoms by up to 0.06 Å, which is averaged out in the structure that is given."]}, "run_times": {"relaxation_and_ground_state": ["The learned potential PET-MAD, first guess at the structure, which DFT may not use (4 atoms): 13 s on 4 vCPUs (Intel Xeon).", "r²SCAN single point, 9 runs: from 4 s (4 atoms, 5×5×5 k-mesh, light settings) to 31 s (8 atoms, 64 k-points, spin-polarised, light settings) on 4 vCPUs (Intel Xeon), summing to 2.3 min.", "r²SCAN relaxation (4 atoms, 6×6×6 k-mesh, 4 steps): 9 s on 4 vCPUs (Intel Xeon).", "r²SCAN relaxation, 5 runs: from 6 s (4 atoms, 1,024 k-points, 4 steps) to 68 s (8 atoms, 512 k-points, spin-polarised, 3 steps) on 16 vCPUs (Intel Xeon), summing to 2.0 min.", "r²SCAN single point with band energies (8 atoms, 512 k-points, bands at 68 k-points, spin-polarised): 40 s on 16 vCPUs (Intel Xeon).", "Together these used 53 vCPU-minutes."]}}